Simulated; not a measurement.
{"what": "The passage of one Ni atom through monolayer 1H-MoS₂ with two neighbouring S vacancies in the upper face.", "series": ["Metals through monolayer 1H-MoS₂ with two neighbouring S vacancies in the upper face (the metal changes)", "Ni through openings in monolayer 1H-MoS₂ (the opening changes)"], "method": "Plane-wave PAW DFT in our DFT code, with a smooth cutoff about 480 eV, Gaussian smearing of 0.01 eV, a dipole correction and a search for lower electronic states at each minimum and top. Structures, and every value that names no other method, are from r²SCAN+rVV10 on Γ alone, at its own lattice constant. The values of HSE06+rVV10, rev-vdW-DF2, RPBE are single points at those structures, and not their own minima or saddles. HSE06's rVV10 has our DFT code's own fitted damping. RPBE has no dispersion. Each value under energies includes the change that r²SCAN+rVV10 gave on a Γ-centred 3×3 k-mesh. The periodic cell is neutral, with one guest, and the sheet free-standing, with no substrate, metal film or field. Energies are static, with no zero-point or thermal terms, and with collinear spin and no spin–orbit coupling.", "search": "The learned potential PET-MAD-S 1.6 proposed the structures: it dropped the atom on up to ten spots of each face (or of one, where they're alike) and put it at 16 random places in the sheet, all within 2.3 Å of the defect's middle, and relaxed 14 ways through, of which 3 had their minima relaxed in DFT. The minima and tops given here were then relaxed in r²SCAN+rVV10, with every atom free and the cell fixed, the tops by a climbing elastic band. The atom was also dropped into the widest channel in r²SCAN+rVV10 itself. The path is the lowest over all those hops, which may be joined through copies by symmetry. Hops that looked far lower than the highest weren't climbed. No path was tried on which the atom stays behind in place of one of the sheet's, so a lower route may exist.", "lab_check": "The barriers are unchecked, as we found no measured one for a metal's passage through a known opening. Against related measurements, mostly on supported sheets or bulk crystals, r²SCAN+rVV10 missed two of our marks. Taking a top under the free atom's energy plus 0.3 eV as passable, it gave 4 of 5 reported outcomes (3 of them inferred with DFT's help), but not the only one that was blocked, Au at bilayer silica. For K on graphene it gave a binding 46% (0.46 eV) stronger, and a height just over 7% lower, than those on graphite, against marks of 25% and 7%. It met our marks on 6 bond lengths in graphene's holes (1.2% off on average; 4 are EXAFS fits of N-doped carbon powders) and on adatoms' sites and magnetism (5 of 6 right, but not Co's site).", "known_errors": "The search can miss a lower path or minimum. A second one, with other random starts and twice the effort, moved 5 of 58 random cases' barriers by over 0.1 eV: one down by 0.4 eV (53%), and four up by 8 to 14%. Another learned potential led DFT to a barrier over 0.1 eV lower in 2 of 27 (by 4 to 5%), and to such a deeper minimum in 1 of 28 (by 7% of its binding). Cells about twice as large moved 10 barriers by 0.05 eV on average (1.5% of their mean, but 45% of the smallest), and their binding energies by up to 7%, though the cases that depend most on the k-mesh weren't among them. In 4 cases VASP, on the same structures, differed by up to 0.02 eV in the barrier (at most 8%) and up to 0.13 eV in the binding energy (29% of that one).", "definitions": "A minimum counts if the guest has pulled none of the sheet's atoms from its place and lies within 3.1 Å of the defect's axis, or else only where no other was found. A landing is the lowest such one that an atom dropped from that side relaxed into, which can lie within the sheet, or at which the proposed paths stopped at over 2.1 Å from the middle on that side, if the way from there has the same top. A barrier is the path's top over that landing, so it leaves out the energy to get away again afterwards. The binding energy is the free atom's and the empty sheet's, less that of the deepest minimum that counts, which needn't lie on the path. A height is over the sheet's middle plane, as that lies about the atom. The solid metal is fcc Ni.", "doubts": ["Some of these results are doubtful; see the notes after them."], "empty_sheet": {"cell": "Mo27S52", "unstrained_lattice_constant_A": 3.172, "faces_are_alike": false, "widest_straight_channel_radius_to_the_nuclei_A": 1.65, "cell_moment_muB": {"r²SCAN+rVV10": 0.0, "HSE06+rVV10": 0.0, "rev-vdW-DF2": 0.0, "RPBE": 0.0}, "highest_filled_and_lowest_empty_level_from_the_upper_vacuum_eV": {"r²SCAN+rVV10": [-6.02, -4.98], "HSE06+rVV10": [-6.29, -4.82]}, "about": "This is the lowest form that was found from starts near the plain cut. One whose atoms have hopped to other sites could be lower.", "largest_move_as_the_opening_relaxed_A": 0.29}, "free_atom_moment_muB": {"r²SCAN+rVV10": 2.0, "HSE06+rVV10": 2.0, "rev-vdW-DF2": 2.0, "RPBE": 2.0}, "outcome": "In r²SCAN+rVV10 the cell's moment is 0 μB at the upper landing and 2 at the top, so the barrier assumes that the spin changes freely on the way.", "energies": {"barrier_from_above_eV": {"r²SCAN+rVV10": 2.93, "HSE06+rVV10": 3.14, "rev-vdW-DF2": 3.1, "RPBE": 3.13}, "barrier_from_below_eV": {"r²SCAN+rVV10": 2.13, "HSE06+rVV10": 2.04, "rev-vdW-DF2": 2.22, "RPBE": 2.31}, "binding_energy_eV": {"r²SCAN+rVV10": 4.17, "HSE06+rVV10": 3.47, "rev-vdW-DF2": 4.39, "RPBE": 3.58}, "top_over_the_free_atom_eV": {"r²SCAN+rVV10": -1.24, "HSE06+rVV10": -0.33, "rev-vdW-DF2": -1.29, "RPBE": -0.44}, "deepest_minimum_over_the_solid_metal_eV": {"r²SCAN+rVV10": 0.68}, "top_over_the_solid_metal_eV": {"r²SCAN+rVV10": 3.61}, "deepest_minimum_over_an_adatom_on_the_perfect_sheet_eV": {"r²SCAN+rVV10": -0.89, "HSE06+rVV10": -1.16, "rev-vdW-DF2": -0.97, "RPBE": -0.93}, "top_over_an_adatom_on_the_perfect_sheet_eV": {"r²SCAN+rVV10": 2.04, "HSE06+rVV10": 1.98, "rev-vdW-DF2": 2.13, "RPBE": 2.21}}, "agreement": {"barrier_from_above": "The 4 functionals span 0.21 eV (7% of r²SCAN+rVV10's value), and agree on the sign.", "binding_energy": "The 4 functionals span 0.92 eV (22% of r²SCAN+rVV10's value), and agree on the sign.", "top_over_the_free_atom": "The 4 functionals span 0.96 eV (77% of r²SCAN+rVV10's value), and agree on the sign."}, "rates": {"about": "log₁₀ of the passages a second of an atom at the upper landing, by Arrhenius's law with an assumed, and not calculated, attempt frequency of 10¹³ per second. It leaves out getting away on the far side, and the atom's leaving by easier ways.", "at_100_C": {"r²SCAN+rVV10": -26.6, "HSE06+rVV10": -29.4, "rev-vdW-DF2": -28.9, "RPBE": -29.3, "spread_in_decades": 2.8}, "at_400_C": {"r²SCAN+rVV10": -8.9, "HSE06+rVV10": -10.5, "rev-vdW-DF2": -10.2, "RPBE": -10.4, "spread_in_decades": 1.6}}, "landing_from_above": {"height_A": 1.69, "nearest_neighbours_A": {"Mo": [2.43, 2.48, 2.56]}, "guest_hirshfeld_moment_muB": 0.0, "guest_bader_charge_e": 0.01, "largest_move_of_a_sheet_atom_A": 0.08, "cell_moment_muB": {"r²SCAN+rVV10": 0.0, "HSE06+rVV10": 0.0, "rev-vdW-DF2": 0.0, "RPBE": 0.0}, "highest_filled_and_lowest_empty_level_from_the_upper_vacuum_eV": {"r²SCAN+rVV10": [-5.82, -4.8], "HSE06+rVV10": [-6.22, -4.69]}}, "landing_from_below": {"height_A": -2.52, "nearest_neighbours_A": {"S": [2.1, 2.1, 2.15], "Mo": [2.52]}, "guest_hirshfeld_moment_muB": 0.0, "guest_bader_charge_e": 0.43, "largest_move_of_a_sheet_atom_A": 0.09, "cell_moment_muB": {"r²SCAN+rVV10": 0.0, "HSE06+rVV10": 0.0, "rev-vdW-DF2": 0.0, "RPBE": 0.0}, "highest_filled_and_lowest_empty_level_from_the_upper_vacuum_eV": {"r²SCAN+rVV10": [-5.98, -4.93], "HSE06+rVV10": [-6.27, -4.79]}}, "top_of_the_path": {"height_A": -0.72, "nearest_neighbours_A": {"S": [2.12, 2.2, 2.21], "Mo": [2.42, 2.72, 2.9]}, "guest_hirshfeld_moment_muB": 0.38, "guest_bader_charge_e": 0.24, "sheet_bonds_opened": ["Mo–S from 2.35 to 4.34 Å", "Mo–S from 2.37 to 3.59 Å"], "largest_move_of_a_sheet_atom_A": 1.66, "cell_moment_muB": {"r²SCAN+rVV10": 2.0, "HSE06+rVV10": 2.0, "rev-vdW-DF2": 0.0, "RPBE": 0.0}, "highest_filled_and_lowest_empty_level_from_the_upper_vacuum_eV": {"r²SCAN+rVV10": [-5.59, -5.22], "HSE06+rVV10": [-6.06, -5.05]}, "energy_of_bending_the_sheet_alone_eV": 5.23}, "path": {"about": "From above to below, in r²SCAN+rVV10, without the finer mesh. Energies count from the landing from above, and the images' include the smearing's entropy.", "steps": [{"minimum_eV": 0.0, "height_A": 1.69, "nearest_neighbours_A": {"Mo": [2.43, 2.48, 2.56]}}, {"hop": "climbed", "top_eV": 2.89, "images_height_A": [1.69, 1.5, 1.04, 0.77, 0.42, -0.15, -0.33, -0.72, -1.01], "images_eV": [0.0, 0.46, 2.32, 2.63, 2.75, 2.56, 2.71, 2.89, 2.6], "images_cell_moment_muB": [0.0, 0.0, 0.0, 0.0, 0.0, 0.0, 0.0, 2.0, 0.0], "its_dips_relaxed": [{"minimum_eV": 2.5, "height_A": -0.22, "nearest_neighbours_A": {"S": [2.11, 2.19, 2.24], "Mo": [2.31, 2.46, 2.6, 2.97]}}]}, {"minimum_eV": 2.6, "height_A": -1.01, "nearest_neighbours_A": {"S": [2.1, 2.18, 2.24], "Mo": [2.19, 2.73, 2.79]}}, {"hop": "climbed", "top_eV": 2.89, "images_height_A": [-1.01, -1.77, -2.33, -2.53, -2.71, -2.17], "images_eV": [2.6, 2.9, 1.6, 1.04, 1.92, 1.13], "images_cell_moment_muB": [0, 0, 0, 0, 0, 0], "its_dips_relaxed": [{"minimum_eV": 0.94, "height_A": -2.5, "nearest_neighbours_A": {"S": [2.08, 2.12, 2.12], "Mo": [2.48]}}]}, {"minimum_eV": 1.13, "height_A": -2.17, "nearest_neighbours_A": {"S": [2.05, 2.07, 2.07], "Mo": [2.76, 2.78, 2.78]}}, {"hop": "climbed", "top_eV": 1.69, "images_height_A": [-2.17, -2.44, -2.59, -2.59, -2.52], "images_eV": [1.13, 1.42, 1.69, 1.23, 0.8], "images_cell_moment_muB": [0, 0, 0, 0, 0]}, {"minimum_eV": 0.8, "height_A": -2.52, "nearest_neighbours_A": {"S": [2.1, 2.1, 2.15], "Mo": [2.52]}}], "crosses_this_far_from_the_axis_A": 1.5, "higher_paths_tops_eV": [3.13, 3.62]}, "structures": {"about": "Cartesian positions in Å, from r²SCAN+rVV10, of the guest and of 24 of the sheet's atoms about its way.", "cell": [[14.276, 8.242, 0.0], [-14.276, 8.242, 0.0], [0.0, 0.0, 17.0]], "empty": ["Mo 2.29 -0.49 -0.14", "S 3.82 -1.36 1.50", "S 3.97 -1.36 -1.61", "S -3.85 1.38 1.53", "S -3.96 1.39 -1.58", "Mo -0.72 -0.41 -0.17", "S 0.77 -1.40 -1.71", "Mo -2.32 2.27 -0.09", "S -0.82 1.36 -1.71", "S -2.33 4.05 1.52", "S -2.41 4.12 -1.60", "Mo 0.72 2.22 -0.14", "S 2.13 1.23 1.49", "S 2.38 1.37 -1.64", "S 0.73 3.99 1.50", "S 0.81 4.11 -1.61", "Mo -2.32 -3.16 -0.01", "S -0.73 -4.03 1.53", "S -0.78 -4.13 -1.58", "Mo 0.80 -3.15 -0.09", "S 2.34 -4.04 1.52", "Mo -3.89 -0.43 -0.01", "S -2.17 -1.25 1.49", "S -2.34 -1.35 -1.62"], "landing_from_above": ["Ni -0.72 1.20 1.55", "Mo 2.28 -0.51 -0.13", "S 3.83 -1.37 1.50", "S 3.97 -1.36 -1.60", "S -3.86 1.38 1.54", "S -3.98 1.38 -1.59", "Mo -0.72 -0.47 -0.22", "S 0.81 -1.41 -1.76", "Mo -2.36 2.27 -0.09", "S -0.82 1.37 -1.70", "S -2.33 4.05 1.52", "S -2.40 4.14 -1.60", "Mo 0.76 2.25 -0.14", "S 2.14 1.23 1.50", "S 2.40 1.35 -1.64", "S 0.74 4.01 1.50", "S 0.80 4.14 -1.61", "Mo -2.32 -3.16 -0.02", "S -0.72 -4.01 1.52", "S -0.78 -4.13 -1.59", "Mo 0.80 -3.14 -0.12", "S 2.33 -4.03 1.51", "Mo -3.90 -0.43 -0.02", "S -2.16 -1.24 1.49", "S -2.38 -1.38 -1.66"], "landing_from_below": ["Ni 0.84 2.34 -2.64", "Mo 2.30 -0.51 -0.16", "S 3.82 -1.37 1.50", "S 3.98 -1.38 -1.61", "S -3.84 1.38 1.53", "S -3.97 1.39 -1.58", "Mo -0.72 -0.42 -0.18", "S 0.77 -1.41 -1.72", "Mo -2.32 2.27 -0.10", "S -0.84 1.34 -1.75", "S -2.33 4.04 1.51", "S -2.41 4.13 -1.60", "Mo 0.71 2.21 -0.13", "S 2.13 1.23 1.46", "S 2.42 1.32 -1.70", "S 0.72 3.99 1.47", "S 0.80 4.19 -1.66", "Mo -2.32 -3.16 -0.01", "S -0.73 -4.02 1.54", "S -0.78 -4.13 -1.57", "Mo 0.80 -3.15 -0.09", "S 2.34 -4.04 1.53", "Mo -3.89 -0.43 -0.01", "S -2.17 -1.25 1.49", "S -2.34 -1.36 -1.63"], "top_of_the_path": ["Ni -1.04 0.02 -0.70", "Mo 2.38 -0.42 -0.08", "S 3.86 -1.37 1.54", "S 3.98 -1.36 -1.59", "S -3.80 1.43 1.42", "S -4.01 1.39 -1.67", "Mo -0.02 -1.33 1.02", "S 0.61 -1.30 -1.33", "Mo -2.31 2.39 -0.26", "S -0.83 1.69 -1.99", "S -2.32 4.06 1.44", "S -2.45 4.25 -1.69", "Mo 0.67 2.32 -0.22", "S 2.12 1.32 1.49", "S 2.37 1.39 -1.64", "S 0.69 4.03 1.45", "S 0.83 4.19 -1.66", "Mo -2.36 -3.21 0.04", "S -0.74 -4.04 1.62", "S -0.86 -4.18 -1.59", "Mo 0.81 -3.36 -0.12", "S 2.37 -4.12 1.51", "Mo -3.94 -0.42 -0.07", "S -2.33 -1.30 1.55", "S -2.45 -1.40 -1.62"]}, "notes_on_the_results": {"doubts": ["The top is a crossing of two electronic states, and not a smooth saddle. Other functionals would put that crossing elsewhere, so their single points there are probably too low."]}, "run_times": ["relaxation with r²SCAN+rVV10 in our DFT code (3 atoms): 6 s on 8 vCPUs (AMD EPYC).", "starting structures, relaxed by the learned potential PET-MAD-S 1.6 (79 atoms): 52 s on 4 vCPUs (AMD EPYC).", "r²SCAN+rVV10 relaxations in our DFT code, with searches for lower electronic states, 32 runs (79 to 80 atoms): 93 to 536 s each on 16 vCPUs (AMD EPYC).", "a search for resting places and paths, by the learned potential PET-MAD-S 1.6 (80 atoms): 1,136 s on 8 vCPUs (AMD EPYC).", "r²SCAN+rVV10 climbing elastic band in our DFT code, with a search for lower electronic states at its top, 11 runs (80 atoms): 389 to 6,751 s each on 16 vCPUs (AMD EPYC, Intel Xeon).", "single points in our DFT code, with searches for lower electronic states, by r²SCAN+rVV10, rev-vdW-DF2, RPBE, 5 runs (1 to 80 atoms): 107 to 3,249 s each on 16 vCPUs (AMD EPYC, Intel Xeon).", "HSE06+rVV10 single point in our DFT code, started from r²SCAN+rVV10's, with searches for lower electronic states, 5 runs (1 to 80 atoms): 30 to 95 s each on one H200.", "single points in our DFT code, with searches for lower electronic states, by r²SCAN+rVV10 (79 atoms): 279 s on 16 vCPUs (AMD EPYC).", "r²SCAN+rVV10 relaxation of the solid metal in our DFT code (1 atoms): 8 s on 8 vCPUs (AMD EPYC)."]}